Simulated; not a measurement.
{"series": "Exchange of X in SiMe3X with H2O, in the gas", "what_changes": "the ligand X", "about": "These values are gathered from the members' own records, and the series may have further members that aren't given here. A pair of members is compared in the methods that have both. The methods disagree on it if two put it in opposite orders, each by more than any stated margin, and it's otherwise too close to tell if one is within that margin. Signs are counted likewise. A percentage is null where the mean size is within the margin. Agreement between methods doesn't show that they're right.", "quantities": [{"quantity": "the reaction's enthalpy at 298 K, in kJ/mol", "methods_and_checks": ["Single points, in Gaussian bases, on PBE0-D3(BJ) structures, with shared vibrational and spin–orbit terms. CCSD(T) is in a triple-zeta basis, with MP2's correction to quadruple zeta. A member may never have been made. The check that follows covers only the members that are marked as within it. On 30 measured exchange enthalpies (nearly all the mean, per ligand, of replacing all of a centre's halides, methyls or hydrides with HF or water), ωB97M-V is off by a mean of 5 kJ/mol (11%), and passes the marks that were set beforehand."], "members": [{"member": "SiHMe3 (X = H)", "note": "It's within the check.", "ωB97M-V": -91.5, "PBE0-D3(BJ)": -83.0, "r²SCAN-D4": -95.7, "ωB97M(2)": -90.2, "CCSD(T)": -91.7}, {"member": "SiMe4 (X = Me)", "note": "It's within the check.", "ωB97M-V": -102.2, "PBE0-D3(BJ)": -95.3, "r²SCAN-D4": -105.7, "ωB97M(2)": -102.9, "CCSD(T)": -103.1}, {"member": "SiMe3Cl (X = Cl)", "note": "It's within the check.", "ωB97M-V": 11.2, "PBE0-D3(BJ)": 16.9, "r²SCAN-D4": 10.8, "ωB97M(2)": 10.5, "CCSD(T)": 8.5}, {"member": "SiMe3(NMe2) (X = NMe2, dimethylamido)", "ωB97M-V": -44.6, "PBE0-D3(BJ)": -42.0, "r²SCAN-D4": -48.5, "ωB97M(2)": -44.4, "CCSD(T)": -43.4}, {"member": "SiMe3(NEt2) (X = NEt2, diethylamido)", "ωB97M-V": -48.2, "PBE0-D3(BJ)": -46.3, "r²SCAN-D4": -54.1, "ωB97M(2)": -48.7, "CCSD(T)": -47.0}, {"member": "SiMe3(NC4H8) (X = NC4H8, pyrrolidino)", "ωB97M-V": -37.9, "PBE0-D3(BJ)": -34.9, "r²SCAN-D4": -41.7, "ωB97M(2)": -37.2, "CCSD(T)": -36.7}, {"member": "SiMe3(NHSiMe3) (X = NHSiMe3, trimethylsilylamido)", "ωB97M-V": -29.4, "PBE0-D3(BJ)": -25.5, "r²SCAN-D4": -33.0, "ωB97M(2)": -29.4, "CCSD(T)": -27.5}, {"member": "SiMe3(OMe) (X = OMe, methoxo)", "ωB97M-V": 4.5, "PBE0-D3(BJ)": 3.9, "r²SCAN-D4": 3.5, "ωB97M(2)": 4.7, "CCSD(T)": 5.8}, {"member": "SiMe3(OEt) (X = OEt, ethoxo)", "ωB97M-V": 5.5, "PBE0-D3(BJ)": 4.9, "r²SCAN-D4": 4.2, "ωB97M(2)": 5.9, "CCSD(T)": 7.1}], "agreement": {"margin": 4.0, "all methods": {"on_each_member's_sign": {"agree": 8, "disagree": 0, "too_close_to_tell": 1}, "on_each_pair's_order": {"agree": 32, "disagree": 0, "too_close_to_tell": 4}}, "PBE0-D3(BJ) against ωB97M-V": {"on_each_member's_sign": {"agree": 8, "disagree": 0, "too_close_to_tell": 1}, "on_each_pair's_order": {"agree": 34, "disagree": 0, "too_close_to_tell": 2}, "mean_difference": 3.48, "mean_absolute_difference_as_percent_of_the_mean_size": 9.0, "mean_absolute_difference_in_changes_between_members_as_percent_of_their_mean_size": 7.8}, "r²SCAN-D4 against ωB97M-V": {"on_each_member's_sign": {"agree": 8, "disagree": 0, "too_close_to_tell": 1}, "on_each_pair's_order": {"agree": 34, "disagree": 0, "too_close_to_tell": 2}, "mean_difference": -3.07, "mean_absolute_difference_as_percent_of_the_mean_size": 7.4, "mean_absolute_difference_in_changes_between_members_as_percent_of_their_mean_size": 4.3}, "ωB97M(2) against ωB97M-V": {"on_each_member's_sign": {"agree": 9, "disagree": 0}, "on_each_pair's_order": {"agree": 34, "disagree": 0, "too_close_to_tell": 2}, "mean_difference": 0.1, "mean_absolute_difference_as_percent_of_the_mean_size": 1.3, "mean_absolute_difference_in_changes_between_members_as_percent_of_their_mean_size": 1.6}, "CCSD(T) against ωB97M-V": {"on_each_member's_sign": {"agree": 9, "disagree": 0}, "on_each_pair's_order": {"agree": 32, "disagree": 0, "too_close_to_tell": 4}, "mean_difference": 0.511, "mean_absolute_difference_as_percent_of_the_mean_size": 3.3, "mean_absolute_difference_in_changes_between_members_as_percent_of_their_mean_size": 3.3}}}, {"quantity": "the saddle point's enthalpy over the separate reactants at 298 K, in kJ/mol", "methods_and_checks": ["Single points, in Gaussian bases, on PBE0-D3(BJ) structures, with shared vibrational and spin–orbit terms. CCSD(T) is in a triple-zeta basis, with MP2's correction to quadruple zeta. A member may never have been made. The check that follows covers only the members that are marked as within it. A check on 9 measured activation energies (of β-hydride elimination from alkyls of B, Al and Ga, and of the decay of SiH4, Si2H6 and GeH4) missed its marks, as only 5 gave a saddle in PBE0. With ωB97M-V added for such saddles, 9 of the same cases give one, and ωB97M-V is off by a mean of 10 kJ/mol (6.3%), and most on Si2H6, whose saddle lies under its products. Its changes between like molecules are 83% off, and too few are clear for a verdict. Any complex of the two reactants isn't calculated here. Where a Lewis acid meets a base such as NH3 or H2O, the barrier from their complex can be higher by 100 kJ/mol or more."], "members": [{"member": "SiHMe3 (X = H)", "ωB97M-V": 152.8, "PBE0-D3(BJ)": 146.3, "r²SCAN-D4": 139.9, "ωB97M(2)": 160.3, "CCSD(T)": 163.0}, {"member": "SiMe4 (X = Me)", "ωB97M-V": 196.9, "PBE0-D3(BJ)": 190.2, "r²SCAN-D4": 181.5, "ωB97M(2)": 204.0, "CCSD(T)": 205.3}, {"member": "SiMe3Cl (X = Cl)", "ωB97M-V": 100.1, "PBE0-D3(BJ)": 100.5, "r²SCAN-D4": 96.9, "ωB97M(2)": 106.2, "CCSD(T)": 108.2}, {"member": "SiMe3(NMe2) (X = NMe2, dimethylamido)", "ωB97M-V": 79.3, "PBE0-D3(BJ)": 76.0, "r²SCAN-D4": 70.0, "ωB97M(2)": 81.1, "CCSD(T)": 82.7}, {"member": "SiMe3(NEt2) (X = NEt2, diethylamido)", "ωB97M-V": 82.9, "PBE0-D3(BJ)": 80.4, "r²SCAN-D4": 74.0, "ωB97M(2)": 85.0, "CCSD(T)": 86.9}, {"member": "SiMe3(NC4H8) (X = NC4H8, pyrrolidino)", "ωB97M-V": 77.1, "PBE0-D3(BJ)": 73.9, "r²SCAN-D4": 68.4, "ωB97M(2)": 79.4, "CCSD(T)": 81.4}, {"member": "SiMe3(NHSiMe3) (X = NHSiMe3, trimethylsilylamido)", "ωB97M-V": 109.8, "PBE0-D3(BJ)": 104.1, "r²SCAN-D4": 99.5, "ωB97M(2)": 113.5, "CCSD(T)": 115.8}, {"member": "SiMe3(OMe) (X = OMe, methoxo)", "ωB97M-V": 120.3, "PBE0-D3(BJ)": 116.8, "r²SCAN-D4": 112.6, "ωB97M(2)": 124.4, "CCSD(T)": 125.6}, {"member": "SiMe3(OEt) (X = OEt, ethoxo)", "ωB97M-V": 120.4, "PBE0-D3(BJ)": 116.9, "r²SCAN-D4": 112.7, "ωB97M(2)": 124.5, "CCSD(T)": 125.5}], "agreement": {"margin": 4.0, "all methods": {"on_each_member's_sign": {"agree": 9, "disagree": 0}, "on_each_pair's_order": {"agree": 32, "disagree": 0, "too_close_to_tell": 4}}, "PBE0-D3(BJ) against ωB97M-V": {"on_each_member's_sign": {"agree": 9, "disagree": 0}, "on_each_pair's_order": {"agree": 32, "disagree": 0, "too_close_to_tell": 4}, "mean_difference": -3.83, "mean_absolute_difference_as_percent_of_the_mean_size": 3.4, "mean_absolute_difference_in_changes_between_members_as_percent_of_their_mean_size": 5.7}, "r²SCAN-D4 against ωB97M-V": {"on_each_member's_sign": {"agree": 9, "disagree": 0}, "on_each_pair's_order": {"agree": 32, "disagree": 0, "too_close_to_tell": 4}, "mean_difference": -9.34, "mean_absolute_difference_as_percent_of_the_mean_size": 8.1, "mean_absolute_difference_in_changes_between_members_as_percent_of_their_mean_size": 8.8}, "ωB97M(2) against ωB97M-V": {"on_each_member's_sign": {"agree": 9, "disagree": 0}, "on_each_pair's_order": {"agree": 33, "disagree": 0, "too_close_to_tell": 3}, "mean_difference": 4.31, "mean_absolute_difference_as_percent_of_the_mean_size": 3.7, "mean_absolute_difference_in_changes_between_members_as_percent_of_their_mean_size": 5.8}, "CCSD(T) against ωB97M-V": {"on_each_member's_sign": {"agree": 9, "disagree": 0}, "on_each_pair's_order": {"agree": 33, "disagree": 0, "too_close_to_tell": 3}, "mean_difference": 6.09, "mean_absolute_difference_as_percent_of_the_mean_size": 5.3, "mean_absolute_difference_in_changes_between_members_as_percent_of_their_mean_size": 6.2}}}]}